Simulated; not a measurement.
{"formula": "Rb2TiTeO6", "space_group": "R3", "property": "spin–orbit splittings at the band edges", "method": {"name": "r²SCAN with spin–orbit coupling", "program": "dft", "known_error": "In our tests on 11 semiconductors with no atom heavier than tellurium, r²SCAN's split-off energies were typically 5% under the measured ones (in Carrier and Wei, arXiv:cond-mat/0403409), while its gaps are usually too narrow, and its spin splittings have had only one test against measurement (Sakano et al., arXiv:1205.3005)."}, "notes": ["The bands, and so the gap, were made self-consistent with spin–orbit coupling, with no atom moved.", "The remaining notes are on the crystal's structure and ground state.", "The gap in r²SCAN is typically 20 to 30% too narrow, by our tests."], "values": {"r²SCAN_gap_without_the_coupling_eV": 2.73, "r²SCAN_gap_with_the_coupling_eV": 2.73, "valence_top_at": "Γ", "conduction_bottom_at": "Γ", "valence_spin_splitting_meV": 0, "valence_spin_splitting_coefficient_α_eV_Å": "under 0.05", "conduction_spin_splitting_meV": 0, "conduction_spin_splitting_coefficient_α_eV_Å": "under 0.05"}, "structure": {"cell": {"a": 5.356, "c": 19.239}, "sites": [["Rb", "3a", 0, 0, 0], ["Rb", "3a", 0, 0, 0.2756], ["Ti", "3a", 0, 0, 0.4733], ["Te", "3a", 0, 0, 0.8009], ["O", "9b", 0.0818, 0.3353, 0.4114], ["O", "9b", 0.0808, 0.7382, 0.5276]], "relaxed_in": "r²SCAN", "starting_structure": "a calculated one, made by putting other elements into a structure from the Materials Project or the Crystallography Open Database and relaxing it with the learned potential PET-OMat"}, "ground_state": {"method": "r²SCAN", "program": "dft", "energy_above_hull_meV_per_atom": 9, "magnetic_order": "none"}, "notes_on_the_results": {"notes": ["Without the coupling, the valence edge at Γ has three levels within 276 meV. With it, the second pair of levels there lies 265 meV lower than the first, and the third 288 meV lower. The closest fit to one threefold level has a split-off energy of 32 meV. That doesn't count as a value, since unrelated levels can fit so small an energy by chance.", "Without the coupling, the conduction edge isn't a threefold level that lies clear of the other bands, so it gets no split-off energy.", "Spins at the valence edge: the band's two branches lie within 1 meV of each other. Near Γ they have no splitting that is linear in k, or one with a coefficient under 0.05 eV Å. The fit gives about 0.020, which is too small to be resolved here.", "Spins at the conduction edge: the band's two branches lie within 1 meV of each other. Near Γ they have no splitting that is linear in k, or one with a coefficient under 0.05 eV Å. The fit gives about 0.012, which is too small to be resolved here."]}, "run_times": {"this_property": ["r²SCAN+SOC single point with band energies (10 atoms, 81 k-points, with a search for the band edges over many further k-points): 23 s on 16 vCPUs (Intel Xeon)."]}}